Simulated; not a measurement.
{"formula": "Ti3Fe8Pt", "space_group": "P3m1", "property": "magnetic ground state among collinear orders", "method": {"name": "r²SCAN", "program": "dft", "known_error": "On metals of V to Ni other than oxides and halides in our tests, it told rightly whether a magnet has a net moment or is an antiferromagnet in 82 of 96, made strong magnets' net moments 14% too large on average, and gave moments to 13 of 22 that have no magnetic order. Its competing phases and elements may have used any of our builds. Put on one zero, their energies agreed within 0.13 meV per atom in nine of ten, but about one magnetic run in fifty ended in another state."}, "notes": ["The moments are spins alone, and a site's is that within a sphere whose radius is about 0.4 of its atom's shortest bond.", "A label such as Ti1 counts that element's sites, in the structure's order.", "The values with spin–orbit coupling rest on a further run, with no atom moved and the spins started along c. All the others leave it out.", "Moments that are too large can reverse the polarisation's sign, as they do in iron.", "r²SCAN puts the magnetic metals Cr, Fe and Co too low in energy beside many of their compounds, so one that has been made can seem unstable, most of all where that element is among its competing phases.", "In our tests r²SCAN made most magnetic metals' net moments too large, a few by over half. A weak moment can be several times too large, and even a large one may not be real."], "caution": "Some of these results are doubtful; see the notes after them.", "values": {"magnetic_order": "ferrimagnetic", "kind_of_order_is_decided_in_this_method": true, "net_moment_μB_per_formula_unit": 16.04, "magnetisation_T": 1.18, "site_moments_μB": {"Ti1": -0.95, "Ti2": -1.12, "Ti3": -0.92, "Fe1": 2.54, "Fe2": 2.65, "Fe3": 2.59, "Fe4": 2.55, "Pt": 0.35}, "spin_polarisation_at_fermi_level_percent": -33, "with_spin_orbit": {"sizes_of_spin_moments_μB": {"Ti": {"from": 0.91, "to": 1.11}, "Fe": {"from": 2.54, "to": 2.66}, "Pt": 0.35}, "net_spin_moment_μB_per_formula_unit": 16.16}, "without_it_on_the_same_k_points": {"sizes_of_spin_moments_μB": {"Ti": {"from": 0.91, "to": 1.12}, "Fe": {"from": 2.55, "to": 2.66}, "Pt": 0.35}, "net_spin_moment_μB_per_formula_unit": 16.15}, "list_of_orders": [{"order": "the ground state's order (spins opposed in none of the Fe1–Fe3 pairs at 2.40 Å, none of the Fe1–Fe4 pairs at 2.41 Å, none of the Fe2–Fe3 pairs at 2.42 Å, none of the Fe2–Fe4 pairs at 2.42 Å and all of the Fe4–Ti1 pairs at 2.73 Å)", "energy_meV_per_magnetic_atom": 0}, {"order": "spins opposed in none of the Fe1–Fe3 pairs at 2.40 Å, none of the Fe1–Fe4 pairs at 2.41 Å, none of the Fe2–Fe3 pairs at 2.42 Å, all of the Fe2–Fe4 pairs at 2.42 Å and none of the Fe4–Ti1 pairs at 2.73 Å (0.3 to 1.1 μB on Ti)", "energy_meV_per_magnetic_atom": 57}, {"order": "spins opposed in all of the Fe1–Fe3 pairs at 2.40 Å, none of the Fe1–Fe4 pairs at 2.41 Å, none of the Fe2–Fe3 pairs at 2.42 Å, none of the Fe2–Fe4 pairs at 2.42 Å and all of the Fe4–Ti1 pairs at 2.73 Å (0.3 to 0.9 μB on Ti)", "energy_meV_per_magnetic_atom": 87}]}, "structure": {"cell": {"a": 4.822, "c": 7.836}, "sites": [["Ti", "1a", 0, 0, 0], ["Ti", "1a", 0, 0, 0.3906], ["Ti", "1b", "1/3", "2/3", 0.5284], ["Fe", "1c", "2/3", "1/3", 0.4496], ["Fe", "1c", "2/3", "1/3", 0.9508], ["Fe", "3d", 0.4975, 0.5025, 0.2014], ["Fe", "3d", 0.8355, 0.1645, 0.6995], ["Pt", "1b", "1/3", "2/3", 0.8953]], "relaxed_in": "r²SCAN", "starting_structure": "a calculated one, made by putting other elements into a structure from the Materials Project or the Crystallography Open Database and relaxing it with the learned potential PET-OMat"}, "ground_state": {"method": "r²SCAN", "program": "dft", "energy_above_hull_meV_per_atom": 55}, "notes_on_the_results": {"notes": ["By their coarse meshes of k-points, the list's energies can be several meV off.", "The polarisation is averaged over about 0.1 eV, and is negative since it favours the minority spin.", "This is the lowest state found from 63 collinear starts. The list's distances and energies, per Fe, are from rougher runs with fewer k-points, on the structure relaxed from parallel spins. Some spins of a parallel start turned over by themselves, so there is no relaxed parallel state to compare with. The list leaves out further states, from +89 up."]}}